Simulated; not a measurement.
{"formula": "ZnFe2O4", "space_group": "Fd-3m", "property": "the band gap in LAK, TASK, mTASK or HLE17, semilocal stand-ins for a hybrid", "method": {"name": "a meta-GGA made for gaps, starting from the crystal as relaxed in r²SCAN+U (U = 2.5 eV on Fe)", "program": "VASP 6.6.1", "settings": {"functional": "HLE17"}, "run_in": "HLE17", "in_general": "Each meta-GGA is self-consistent on the ground state's structure and magnetic order, without spin–orbit coupling. Against measured gaps, our mean signed errors for s–p semiconductors and for insulators over 4.5 eV were: TASK +0.1 and −0.5 eV, mTASK +0.4 and +0.5, LAK −0.2 and −2.4, HLE17 −0.3 and −1.7, and r²SCAN −0.6 and −2.5. All were low for oxides with empty d shells, and TASK averaged −0.7 in oxides and fluorides. VASP gives the levels, and our own scripts find the band edges. Any check in GPAW calls Libxc through a wrapper of our own for LAK and HLE17, and makes some of its PAW files afresh.", "caveats": ["HLE17's authors scaled its exchange and correlation empirically, partly to match semiconductors' measured band gaps, and this crystal may have been among those used."]}, "values": {"band_gap_in_HLE17_in_eV": 1.26, "excess_of_the_least_direct_gap_over_the_band_gap_in_HLE17_in_eV": 0.02}, "structure": {"origin_choice": 2, "cell": {"a": 8.449}, "sites": [["Zn", "8a", 0.125, 0.125, 0.125], ["Fe", "16d", 0.5, 0.5, 0.5], ["O", "32e", 0.26, 0.26, 0.26]], "relaxed_in": "r²SCAN+U (U = 2.5 eV on Fe)", "starting_structure": "a measured one from the Crystallography Open Database"}, "notes_on_the_results": {"notes": ["Band gap in HLE17, by VASP, on the structure and in the magnetic order that r²SCAN+U gave: 1.26 eV, indirect. The least direct gap is 1.28 eV. That is in the zone of the magnetic cell, which is twice as large as the crystal's primitive cell and folds its bands.", "Band gap in r²SCAN+U itself, by our DFT code in the ground state: 1.89 eV, indirect.", "Moments within atomic spheres in HLE17: Fe 3.95 μB (r²SCAN+U has 4.01), O 0.12 to 0.35 μB (r²SCAN+U has 0.10 to 0.28)."]}, "run_times": {"this_calculation": ["VASP, HLE17 ground state and band-edge search, including its r²SCAN start (28 atoms, 36 k-points, spin-polarised): 44 min on 16 vCPUs (Intel Xeon)."]}}